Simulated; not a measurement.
{"material": "amorphous SiO₂/largely crystalline HfO₂ with an oxide layer of 75% Pb and 25% Sm", "family": "dipole layers between amorphous silica and largely crystalline hafnia", "design": {"dopant": "Pb", "codopant": "Sm", "share": 25}, "added_cations_1e14_per_cm2": {"Pb": 5.44, "Sm": 1.81}, "method": "Learned potentials made this structure. NEP89 quenched the two films, and PET-MAD relaxed them, and then, with every mass set to 25 u, melted the middle of the stack at 5000 K, held it at 3200 K for 4.5 ps, cooled it to 1400 K in 9 ps and then to 100 K, and relaxed it. r²SCAN in our DFT code at 500 eV (PAW, Γ point, dipole correction) then relaxed it for up to 12 steps, towards 0.12 eV/Å. Atoms tagged 0 stayed where the potentials put them, and those tagged 2 moved as one body. The undoped stacks' and crystalline oxides' values were calculated beforehand in our DFT code, with the same PAW files. A threshold shift is the vacuum step of a blank, which is the same stack with a layer of HfO₂, less this stack's. The learned potential is poor for open 4f shells, so it melted Y in place of Sm, and only the DFT relaxation tells the two apart. There Sm is trivalent, with its 4f electrons held in the core, so their levels are left out of the gap.", "check_against_measurements": "This method missed its check: for six elements, differences between mean shifts were 0.32 V off, where 0.25 was allowed and predicting no change gives 0.44. That supports a large change's direction, and not its size. The other quantities are unchecked. No measured shift was compared for Pb. No measured shift was compared for Sm.", "limits": "There is no silicon channel, gate metal or fixed charge, and the layer was put at the interface by hand. The potentials have no explicit long-range electrostatics. PET-MAD's energies favour large dipoles more than r²SCAN's do, so it probably exaggerates differences between layers. The slab's free faces can set its gap. The melt's height is fixed by an assumed volume for each oxide, which the added thickness mostly repeats.", "note": "This is one small glass. Its step scatters from glass to glass by 0.6 to 1.2 V, depending on the layer, so only the mean of many is a prediction. A state's shares are as our DFT code divides it among the atoms, and another division would give other shares.", "caution": "Some of these results are doubtful; see the notes after them.", "zero_of_the_shifts": "The blank only adds HfO₂ to HfO₂, which should shift nothing, yet its vacuum step lies 0.26 ± 0.05 V from that of the stack with no layer, for an unknown cause. So the zero of these shifts is unsure by about that much, and those from the blank were mostly more negative than the measured ones.", "threshold_shift_of_all_cells_V": {"mean": -0.701, "standard_error": 0.072, "cells": 126, "mean_from_the_stack_with_no_layer": -0.436}, "r2SCAN": {"vacuum_step_hafnia_less_silica_eV": -0.573, "slab_gap_eV": 3.415, "highest_filled_state_shares": {"Si": 0.01, "O": 0.73, "Hf": 0.03, "Pb": 0.23, "Sm": 0.01}, "lowest_empty_state_shares": {"Si": 0.02, "O": 0.41, "Hf": 0.02, "Pb": 0.5, "Sm": 0.06}, "threshold_shift_V": -0.968, "largest_force_left_eV_per_angstrom": 0.199, "dopants": {"Pb": {"effective_coordination_number": 3.62, "oxygen_bond_angstrom": 2.394, "share_of_its_oxygens_on_Si": 0.53, "share_of_its_oxygens_on_Hf": 0.53}, "Sm": {"effective_coordination_number": 4.79, "oxygen_bond_angstrom": 2.327, "share_of_its_oxygens_on_Si": 0.1, "share_of_its_oxygens_on_Hf": 0.9}}, "Si_O_Si_bridges": 45, "oxygens_on_one_Si": 7, "O_O_bonds": 0}, "structure_from_the_learned_potentials": {"cell_angstrom": [10.5, 10.5, 30.0], "elements": "Si O Si O O O O Si Si Si O Si Si O O O O O Si O O O Si Si O O Si O O Si Si O Si O O O O O Si O O Si O O O O O Si Si O O O O Si Si O O O O O O Si Si O O O O Si O Si O O O Hf Hf O Hf Hf O Hf Hf O O O O O O O O O Hf Hf Hf O O O O O O O Hf Hf Hf Hf O O O O Hf O O O Hf O O Hf O O O O O Hf O O O O O Hf O O O O Hf O Hf Hf Hf Hf O O O O O Hf Pb O O O Pb O Sm O O Pb Sm Pb O O Pb O Pb", "tags": "11111001000011011001110101010110000100111000010100101100000111001011101122211121121121111122211112121112121211111212221211212212111211111211122111111111111111111", "positions_angstrom": [[6.502, 6.647, 10.021], [1.077, 8.801, 16.238], [1.724, 4.081, 10.997], [2.827, 8.945, 11.423], [7.17, 0.408, 9.944], [4.228, 0.771, 6.27], [3.615, 0.023, 8.625], [10.031, 5.95, 10.286], [8.544, 1.323, 6.386], [1.654, 8.799, 6.89], [7.317, 7.693, 6.367], [6.32, 3.353, 6.422], [7.905, 4.268, 10.969], [7.139, 3.034, 10.319], [10.498, 6.438, 8.811], [6.845, 5.498, 11.119], [9.028, 4.736, 9.918], [3.289, 8.769, 6.721], [4.272, 9.977, 7.24], [7.003, 8.003, 10.805], [0.756, 10.263, 12.439], [0.693, 5.397, 11.242], [1.027, 1.058, 6.102], [5.766, 2.931, 9.49], [3.034, 5.487, 8.287], [4.82, 1.981, 10.5], [7.544, 6.204, 7.01], [9.306, 7.037, 11.266], [8.376, 9.32, 8.25], [4.084, 2.226, 12.011], [5.924, 2.28, 14.655], [3.107, 3.1, 7.396], [0.102, 6.146, 7.232], [7.594, 2.522, 5.838], [7.888, 10.376, 5.97], [9.227, 1.368, 12.473], [9.104, 5.886, 6.703], [1.35, 9.315, 8.432], [2.217, 10.391, 11.685], [9.768, 0.021, 10.203], [0.566, 2.99, 11.575], [2.081, 4.222, 7.932], [1.308, 1.248, 7.707], [0.946, 4.78, 6.924], [2.177, 1.953, 5.323], [3.392, 0.79, 12.384], [8.712, 1.345, 8.031], [9.743, 10.483, 11.824], [7.343, 9.203, 6.97], [6.665, 4.953, 6.43], [5.166, 2.55, 13.173], [1.139, 9.95, 5.843], [1.913, 1.224, 15.375], [3.94, 5.565, 9.615], [8.544, 0.18, 9.154], [5.803, 9.532, 7.362], [6.145, 2.661, 7.901], [0.892, 7.412, 6.582], [7.179, 6.339, 8.589], [8.652, 3.928, 12.36], [1.611, 3.704, 9.395], [9.886, 2.867, 12.631], [2.012, 0.276, 8.818], [4.918, 3.121, 5.585], [4.911, 6.882, 9.759], [10.025, 1.533, 5.741], [1.869, 0.731, 10.324], [8.12, 7.844, 12.074], [3.001, 5.488, 10.902], [3.613, 2.255, 6.096], [4.989, 4.335, 9.492], [8.758, 9.32, 12.366], [2.103, 9.722, 22.828], [9.109, 8.051, 23.958], [0.37, 5.614, 22.35], [5.725, 7.12, 18.584], [9.105, 2.686, 21.718], [5.649, 10.242, 16.777], [9.118, 4.625, 22.855], [4.16, 5.735, 18.405], [5.66, 8.105, 20.278], [7.36, 6.806, 24.086], [3.437, 3.896, 17.876], [7.3, 1.186, 21.54], [5.607, 1.659, 23.532], [5.602, 9.879, 19.004], [7.515, 6.386, 20.378], [3.922, 9.165, 16.438], [2.067, 1.702, 19.843], [4.314, 6.232, 16.483], [3.85, 0.323, 23.365], [7.351, 0.323, 23.376], [5.606, 8.059, 23.951], [3.82, 8.984, 20.602], [3.845, 3.701, 21.309], [5.719, 0.712, 15.037], [2.187, 9.793, 18.886], [3.861, 9.245, 24.668], [0.354, 9.041, 20.402], [9.11, 1.655, 23.548], [0.327, 0.488, 19.538], [2.609, 7.293, 16.061], [3.785, 0.386, 19.687], [3.87, 5.618, 22.348], [5.902, 4.495, 18.585], [2.108, 1.659, 23.53], [8.913, 4.465, 17.906], [2.098, 7.152, 22.151], [7.487, 5.78, 18.278], [3.86, 1.173, 21.578], [0.353, 3.737, 21.178], [8.97, 9.871, 18.817], [2.108, 2.682, 21.716], [5.62, 4.632, 22.845], [6.768, 1.288, 17.657], [0.348, 0.321, 23.375], [5.6, 7.151, 22.146], [3.859, 6.804, 24.089], [7.16, 6.036, 16.32], [0.355, 9.241, 24.677], [3.694, 7.423, 14.289], [7.378, 0.562, 19.542], [7.349, 9.244, 24.677], [3.802, 6.332, 20.392], [2.119, 4.629, 22.847], [0.36, 6.8, 24.095], [7.082, 8.935, 16.278], [7.374, 5.615, 22.348], [0.388, 6.396, 20.356], [9.114, 1.753, 19.805], [7.37, 3.705, 21.308], [5.608, 9.724, 22.816], [5.18, 2.771, 17.853], [3.945, 1.033, 17.663], [2.24, 10.424, 16.823], [9.093, 7.988, 20.23], [5.609, 2.746, 21.75], [2.105, 8.054, 23.957], [1.491, 5.745, 15.752], [0.415, 0.705, 17.537], [0.326, 1.197, 21.588], [9.112, 7.148, 22.15], [9.103, 9.718, 22.831], [2.106, 7.879, 20.102], [2.688, 3.764, 15.5], [7.398, 7.316, 13.393], [5.116, 3.11, 15.831], [7.437, 2.803, 14.685], [10.246, 1.049, 15.128], [2.951, 3.338, 11.885], [5.886, 7.305, 15.135], [2.45, 7.004, 18.277], [10.402, 3.02, 14.163], [2.214, 7.165, 12.611], [9.28, 8.888, 16.942], [0.465, 4.664, 18.733], [7.406, 9.096, 20.6], [5.471, 1.921, 19.787], [5.406, 9.921, 10.679], [9.018, 7.282, 18.321], [8.663, 4.58, 15.287]]}, "structure_after_r2SCAN": {"cell_angstrom": [10.5, 10.5, 30.0], "elements": "Si O Si O O O O Si Si Si O Si Si O O O O O Si O O O Si Si O O Si O O Si Si O Si O O O O O Si O O Si O O O O O Si Si O O O O Si Si O O O O O O Si Si O O O O Si O Si O O O Hf Hf O Hf Hf O Hf Hf O O O O O O O O O Hf Hf Hf O O O O O O O Hf Hf Hf Hf O O O O Hf O O O Hf O O Hf O O O O O Hf O O O O O Hf O O O O Hf O Hf Hf Hf Hf O O O O O Hf Pb O O O Pb O Sm O O Pb Sm Pb O O Pb O Pb", "tags": "11111001000011011001110101010110000100111000010100101100000111001011101122211121121121111122211112121112121211111212221211212212111211111211122111111111111111111", "positions_angstrom": [[6.483, 6.674, 10.0], [0.943, 8.575, 15.82], [1.74, 4.118, 10.977], [3.131, 9.149, 11.397], [7.195, 0.381, 9.983], [4.228, 0.771, 6.27], [3.615, 0.023, 8.625], [9.997, 5.907, 10.249], [8.544, 1.323, 6.386], [1.654, 8.799, 6.89], [7.317, 7.693, 6.367], [6.32, 3.353, 6.422], [7.876, 4.247, 10.901], [7.087, 3.012, 10.301], [10.498, 6.438, 8.811], [6.85, 5.502, 11.075], [9.002, 4.701, 9.842], [3.289, 8.769, 6.721], [4.272, 9.977, 7.24], [6.997, 8.035, 10.762], [0.845, 10.178, 12.337], [0.617, 5.348, 11.256], [1.027, 1.058, 6.102], [5.715, 2.913, 9.469], [3.034, 5.487, 8.287], [4.774, 1.942, 10.451], [7.544, 6.204, 7.01], [9.283, 7.013, 11.203], [8.376, 9.32, 8.25], [4.103, 2.307, 11.948], [5.973, 2.18, 14.489], [3.107, 3.1, 7.396], [0.102, 6.146, 7.232], [7.594, 2.522, 5.838], [7.888, 10.376, 5.97], [9.315, 1.33, 12.425], [9.104, 5.886, 6.703], [1.35, 9.315, 8.432], [2.314, 10.49, 11.648], [9.812, 0.018, 10.151], [0.653, 2.968, 11.582], [2.081, 4.222, 7.932], [1.308, 1.248, 7.707], [0.946, 4.78, 6.924], [2.177, 1.953, 5.323], [3.311, 0.976, 12.472], [8.712, 1.345, 8.031], [9.83, 10.447, 11.763], [7.343, 9.203, 6.97], [6.665, 4.953, 6.43], [5.307, 2.576, 12.991], [1.139, 9.95, 5.843], [1.636, 1.233, 15.352], [3.927, 5.577, 9.614], [8.544, 0.18, 9.154], [5.803, 9.532, 7.362], [6.145, 2.661, 7.901], [0.892, 7.412, 6.582], [7.179, 6.339, 8.589], [8.659, 3.871, 12.259], [1.596, 3.713, 9.387], [9.917, 2.86, 12.569], [2.012, 0.276, 8.818], [4.918, 3.121, 5.585], [4.898, 6.876, 9.752], [10.025, 1.533, 5.741], [1.889, 0.802, 10.306], [8.126, 7.837, 12.01], [2.908, 5.569, 10.848], [3.613, 2.255, 6.096], [4.935, 4.316, 9.531], [8.812, 9.302, 12.304], [1.904, 9.531, 22.527], [8.91, 7.859, 23.658], [0.171, 5.423, 22.049], [5.537, 6.925, 18.275], [8.92, 2.51, 21.427], [5.468, 10.119, 16.483], [8.92, 4.433, 22.555], [3.989, 5.533, 18.144], [5.426, 7.915, 19.979], [7.161, 6.614, 23.786], [3.264, 3.682, 17.627], [7.091, 0.999, 21.248], [5.409, 1.467, 23.232], [5.392, 9.679, 18.703], [7.347, 6.178, 20.065], [3.787, 8.987, 16.015], [1.844, 1.474, 19.519], [4.029, 6.011, 16.217], [3.652, 0.132, 23.065], [7.153, 0.131, 23.076], [5.408, 7.868, 23.651], [3.603, 8.817, 20.333], [3.645, 3.518, 21.003], [5.734, 0.583, 14.71], [2.027, 9.574, 18.53], [3.663, 9.054, 24.368], [0.176, 8.874, 20.12], [8.911, 1.463, 23.248], [0.099, 0.288, 19.273], [2.258, 6.959, 15.821], [3.581, 0.193, 19.394], [3.671, 5.426, 22.048], [5.74, 4.307, 18.31], [1.91, 1.467, 23.23], [8.756, 4.341, 17.413], [1.9, 6.96, 21.851], [7.31, 5.596, 17.986], [3.645, 0.988, 21.278], [0.16, 3.537, 20.929], [8.729, 9.636, 18.643], [1.9, 2.498, 21.418], [5.421, 4.44, 22.545], [6.597, 1.109, 17.4], [0.15, 0.129, 23.075], [5.401, 6.96, 21.845], [3.661, 6.612, 23.788], [6.888, 5.878, 16.059], [0.156, 9.049, 24.376], [3.214, 7.028, 14.011], [7.16, 0.346, 19.291], [7.15, 9.052, 24.376], [3.631, 6.167, 20.098], [1.92, 4.437, 22.546], [0.161, 6.608, 23.794], [6.87, 8.807, 16.056], [7.176, 5.424, 22.047], [0.205, 6.248, 20.058], [8.912, 1.552, 19.502], [7.169, 3.514, 21.013], [5.41, 9.532, 22.516], [5.002, 2.587, 17.624], [3.762, 0.832, 17.349], [2.067, 10.178, 16.526], [8.884, 7.801, 19.946], [5.405, 2.56, 21.471], [1.907, 7.863, 23.656], [1.078, 5.399, 15.87], [0.091, 0.218, 17.233], [0.12, 1.002, 21.292], [8.914, 6.956, 21.85], [8.904, 9.527, 22.53], [1.895, 7.691, 19.833], [2.508, 3.441, 15.235], [7.368, 7.329, 13.302], [5.039, 2.921, 15.611], [7.487, 2.699, 14.621], [9.851, 1.149, 15.107], [3.021, 3.465, 11.847], [5.56, 7.2, 14.942], [2.239, 6.802, 18.013], [10.364, 3.057, 14.106], [1.966, 7.38, 12.266], [9.127, 8.766, 16.64], [0.37, 4.686, 18.148], [7.159, 8.88, 20.362], [5.258, 1.714, 19.512], [5.729, 10.106, 11.359], [8.859, 7.078, 18.039], [8.584, 4.698, 15.028]]}, "notes_on_the_results": {"known_limit": "Where our DFT code holds a lanthanide's 4f shell in the core, it uses pslibrary's PAW files with an added f projector. That projector was set by agreement with VASP, so a repeat in VASP isn't wholly independent. "}, "run_times": ["melt and quench of 2 cells with the learned potential PET-MAD, 64 runs (161 atoms): 2,015 to 6,331 s each on 4 vCPUs (AMD EPYC, Intel Xeon).", "r²SCAN relaxation in our DFT code, 127 runs (161 atoms): 126 to 974 s each on 16 vCPUs (AMD EPYC, Intel Xeon).", "HSE06 single point in our DFT code, 4 runs (161 atoms): 677 to 1,255 s each on 16 vCPUs (AMD EPYC, Intel Xeon)."]}